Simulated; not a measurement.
{"formula": "CaAuIn6", "space_group": "P4/mmm", "property": "Mössbauer parameters", "of": {"nucleus": "197Au"}, "method": {"name": "r²SCAN", "program": "dft", "known_error": "In our tests on ten salts, and no alloy, its splittings missed the measured ones by 0.4 mm/s on average, and by as much where they were small."}, "notes": ["The parameters are for atoms at rest. They are calculated with harder PAW data than usual. Velocities are for the γ ray of 77.3 keV. The splitting has the sign of eQVzz, for the ground level's tabulated quadrupole moment Q of +547 mb (Stone, IAEA, INDC(NDS)-0833, 2021).", "Spin–orbit coupling is left out, which can move the gradients at and beside Au and In. In our tests it moved some heavy elements' by next to nothing, and Bi's in Bi₂Se₃ by over half.", "The line was fitted to shifts from −1.47 to +2.45 mm/s, so one outside that range may be further off."], "structure": {"cell": {"a": 4.706, "c": 9.501}, "sites": [["Ca", "1a", 0, 0, 0], ["Au", "1b", 0, 0, 0.5], ["In", "2h", 0.5, 0.5, 0.1447], ["In", "4i", 0, 0.5, 0.33]], "relaxed_in": "r²SCAN", "starting_structure": "a calculated one from the Alexandria database"}, "values": {"sites": {"Au": {"isomer_shift_mm_per_s": null}}}, "ground_state": {"method": "r²SCAN", "program": "dft", "energy_above_hull_meV_per_atom": 52, "magnetic_order": "none"}, "notes_on_the_results": {"notes": ["At Au the isomer shift comes out as +3.27 mm/s.", "At Au the calculation gives a quadrupole splitting of 0.00 mm/s, from Vzz = +0.034 along c and η = 0 (a coarser mesh of k-points changes it by 0.08 mm/s), with Vzz in 10²¹ V/m². The mesh changes the quadrupole splitting by more than its size, so it isn't given as a value.", "By Löwdin's projections, Au's d orbitals hold 9.59 electrons, and dxy + dx²−y² − (dxz + dyz)/2 − dz² is 0.00, with z along the axis of Vzz. These counts move charge from anions to cations, so they compare only between sites with like neighbours, and to about 0.03 electron. A positive imbalance makes Vzz more positive, but uneven p orbitals, which aren't counted, often outweigh it.", "The isomer shift is against a source in Pt, from the density at the nucleus by a straight line that is fitted to the measured shifts of 12 sites. It misses those by nearly a fifth of their range, so the shift isn't given as a value."]}, "run_times": {"this_property": ["r²SCAN single point with electric field gradients (8 atoms, 1,960 k-points, 800 eV cutoff): 52 s on 16 vCPUs (AMD EPYC).", "r²SCAN single point with electric field gradients (8 atoms, 968 k-points, 800 eV cutoff): 63 s on 4 vCPUs (AMD EPYC).", "r²SCAN single point (8 atoms, 432 k-points): 11 s on 4 vCPUs (AMD EPYC).", "Together these used 19 vCPU-minutes."]}}